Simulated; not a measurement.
{"formula": "BaTiO3", "space_group": "Pm-3m", "property": "the elastic constants, and the bulk, shear and Young's moduli", "method": {"name": "small strains, starting from the crystal as relaxed in r²SCAN", "program": "VASP 6.6.1", "run_in": "r²SCAN", "as_run": ["VASP strained the relaxed crystal, in r²SCAN."], "in_general": "The cell is strained slightly along each independent direction, its atoms are relaxed, and the elastic constants are read from the stresses, in the ground state's own method and magnetic order. The moduli are Hill's means for a dense polycrystal at 0 K. They say how a perfect crystal gives at first, and nothing of when it yields or breaks. Our DFT code, VASP or ABINIT gives the forces and stresses, and our own scripts fit the constants to them. Outside our DFT code they also relax the atoms, and they correct VASP's stress for its cutoff."}, "notes": ["VASP strained the relaxed crystal, in r²SCAN."], "structure": {"cell": {"a": 3.994}, "sites": [["Ba", "1a", 0, 0, 0], ["Ti", "1b", 0.5, 0.5, 0.5], ["O", "3c", 0, 0.5, 0.5]], "relaxed_in": "r²SCAN", "starting_structure": "a calculated one from the Materials Project"}, "values": {"bulk_modulus_in_GPa": 180, "shear_modulus_in_GPa": 119, "Young's_modulus_in_GPa": 293}, "notes_on_the_results": {"notes": ["Elastic constants in GPa (atoms relaxed under strains of about 1%): C₁₁ = 315, C₁₂ = 113, C₄₄ = 133.", "A polycrystal, by Hill's mean: bulk modulus 180 GPa, shear modulus 119 GPa, Young's modulus 293 GPa, Poisson's ratio 0.23."]}, "run_times": {"this_calculation": ["The learned potential PET-OMat, finite-difference Hessian to precondition DFT's relaxation, 2 runs (5 atoms): 1 s each on 4 vCPUs (AMD EPYC).", "VASP, r²SCAN relaxation in a fixed cell for the elastic constants, 2 runs (5 atoms, 250 k-points, 1 step): 41 to 50 s each on 4 vCPUs (AMD EPYC).", "Together these used 6.2 vCPU-minutes."]}}